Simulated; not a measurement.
{"formula": "K2Hg(CN)4", "space_group": "Fd-3m", "property": "the elastic constants, and the bulk, shear and Young's moduli", "method": {"name": "small strains, starting from the crystal as relaxed in BLYP", "program": "our DFT code", "run_in": "BLYP", "as_run": ["Our DFT code strained the relaxed crystal, in BLYP."], "in_general": "The cell is strained slightly along each independent direction, its atoms are relaxed, and the elastic constants are read from the stresses, in the ground state's own method and magnetic order. The moduli are Hill's means for a dense polycrystal at 0 K. They say how a perfect crystal gives at first, and nothing of when it yields or breaks. Our DFT code, VASP or ABINIT gives the forces and stresses, and our own scripts fit the constants to them. Outside our DFT code they also relax the atoms, and they correct VASP's stress for its cutoff."}, "notes": ["Our DFT code strained the relaxed crystal, in BLYP."], "structure": {"origin_choice": 2, "cell": {"a": 13.191}, "sites": [["K", "16c", 0, 0, 0], ["Hg", "8b", 0.375, 0.375, 0.375], ["C", "32e", 0.2769, 0.2769, 0.2769], ["N", "32e", 0.2258, 0.2258, 0.2258]], "relaxed_in": "BLYP", "starting_structure": "a calculated one from the Materials Project"}, "values": {"bulk_modulus_in_GPa": 14, "shear_modulus_in_GPa": 4, "Young's_modulus_in_GPa": 10}, "notes_on_the_results": {"notes": ["Elastic constants in GPa (atoms relaxed under strains of about 1%): C₁₁ = 19.3, C₁₂ = 10.7, C₄₄ = 3.1.", "A polycrystal, by Hill's mean: bulk modulus 13.5 GPa, shear modulus 3.6 GPa, Young's modulus 9.8 GPa, Poisson's ratio 0.38."]}, "run_times": {"this_calculation": ["Our DFT code, BLYP relaxation in a fixed cell for the elastic constants, 3 runs (22 atoms, 4×4×4 k-mesh): from 4 s (2 steps) to 27 s (5 steps) on 16 vCPUs, summing to 43 s."]}}